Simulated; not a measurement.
{"formula": "InAlP2", "space_group": "I-42d", "property": "relaxed structure and ground state", "method": {"name": "B3LYP", "program": "dft", "in_general": "The crystal is relaxed with density functional theory in a plane-wave PAW code, using B3LYP, a hybrid functional that was fitted to molecules, with a fifth of exact exchange, with spin. DFT starts from a learned potential's guess (PET-MAD or PET-OMat) where that lies near the starting structure, and from the starting structure too where the guess goes far. A few collinear magnetic orders are tried wherever a moment survives, and the relaxation keeps the starting symmetry unless such an order lowers it. All this is at 0 K, for perfectly ordered crystals, without zero-point energy, spin–orbit coupling, a Hubbard U or long-range dispersion forces. Here r²SCAN relaxes each crystal first and searches its magnetic orders. B3LYP then relaxes it again on a coarser k-mesh, and its energy is corrected to the usual mesh by the change that r²SCAN shows between the two. In HSE06, where we tested it, that leaves an error of about 2 meV per atom in an insulator, and up to 20 in a metal. Where both functionals give a crystal no moments and a gap of over 0.15 eV, and r²SCAN shows that the coarser mesh displaces its structure, that is corrected in the same way.", "caveats": ["The real crystal is zinc blende with In and Al at random. This is an ordered model of it, of the chalcopyrite type."]}, "values": {"volume_Å3_per_atom": 23.61, "density_g_per_cm3": 3.58, "formation_energy_eV_per_atom": -0.669, "band_gap_eV": 2.73, "least_direct_gap_eV": 2.73, "magnetic_order": "none"}, "structure": {"cell": {"a": 5.747, "c": 11.44}, "sites": [["In", "4a", 0, 0, 0], ["Al", "4b", 0, 0, 0.5], ["P", "8d", 0.2782, 0.25, 0.125]], "relaxed_in": "B3LYP", "starting_structure": "a calculated one from the Alexandria database", "before_relaxation": {"space_group": "I-42d", "cell": {"a": 5.725, "c": 11.394}, "sites": [["In", "4a", 0, 0, 0], ["Al", "4b", 0, 0, 0.5], ["P", "8d", 0.2781, 0.25, 0.125]]}}, "notes_on_the_results": {"notes": ["Relaxed InAlP₂: space group I-42d, 8 atoms in the primitive cell, 23.61 Å³ per atom, 3.58 g/cm³", "Neighbours: In has 4 P at 2.58 Å [InP₄ tetrahedron]. Al has 4 P at 2.39 Å [AlP₄ tetrahedron]. P has 2 Al at 2.39 Å and 2 In at 2.58 Å.", "Formation energy: −0.669 eV per atom, from tetragonal In (space group I4/mmm), fcc Al (space group Fm-3m) and black P (space group Cmce; measured enthalpies usually start from red P or else from white P, which lies higher).", "Magnetism: no moments.", "r²SCAN had relaxed the crystal to 22.92 Å³ per atom.", "Band gap (B3LYP): 2.73 eV, direct, at Γ. On this structure r²SCAN's gap is 2.04 eV, and direct."]}, "run_times": {"this_calculation": ["The learned potential PET-MAD, first guess at the structure, which DFT may not use (8 atoms): 18 s on 4 vCPUs (Intel Xeon).", "r²SCAN single point, 4 runs (8 atoms): from 3 s (32 k-points) to 8 s (75 k-points, spin-polarised) on 4 vCPUs (AMD EPYC), summing to 23 s.", "r²SCAN relaxation (8 atoms, 75 k-points, 4 steps): 9 s on 4 vCPUs (AMD EPYC).", "B3LYP relaxation (8 atoms, 32 k-points, 5 steps): 67 s on 16 vCPUs (Intel Xeon).", "r²SCAN single point with band energies, 2 runs (8 atoms, 75 k-points): 5 s (bands at 20 k-points) and 7 s (bands at 49 k-points) on 4 vCPUs (AMD EPYC).", "B3LYP single point with band energies (8 atoms, 75 k-points, bands at 4 k-points): 17 s on 16 vCPUs (AMD EPYC).", "Together these used 27 vCPU-minutes."]}}